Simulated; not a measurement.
{"formula": "La8RuIr2Pt", "space_group": "P2/m", "property": "Mössbauer parameters", "of": {"nucleus": "193Ir"}, "method": {"name": "r²SCAN", "program": "dft", "known_error": "These runs use's own PAW data, which differ from the ground state's."}, "notes": ["Spin–orbit coupling is left out, which can move the gradients at and beside Ir and Pt. In our tests it moved some heavy elements' by next to nothing, and Bi's in Bi₂Se₃ by over half.", "Where the asymmetry is near 1, the signs and Vzz's axis say little."], "structure": {"cell": {"a": 6.812, "b": 8.64, "c": 6.865, "beta": 90.49}, "sites": [["La", "2m", 0.2823, 0, 0.6728], ["La", "2n", 0.2894, 0.5, 0.6663], ["La", "4o", 0.2165, 0.2406, 0.1713], ["Ru", "1a", 0, 0, 0], ["Ir", "2l", 0.5, 0.2496, 0.5], ["Pt", "1b", 0, 0.5, 0]], "relaxed_in": "r²SCAN", "starting_structure": "a calculated one from the Alexandria database"}, "values": {"sites": {"Ir": {"isomer_shift_mm_per_s": 3.72, "quadrupole_splitting_mm_per_s": -2.63, "Vzz_1e21_V_per_m2": -15.3, "asymmetry": 0.85, "Vzz_axis": "towards a neighbouring La"}}}, "ground_state": {"method": "r²SCAN", "program": "dft", "energy_above_hull_meV_per_atom": 27, "magnetic_order": "none"}, "notes_on_the_results": {"notes": ["The parameters are for atoms at rest. Velocities are for the γ ray of 73 keV. The splitting has the sign of eQVzz, for the ground level's tabulated quadrupole moment Q of +751 mb (Stone, IAEA, INDC(NDS)-0833, 2021).", "By Löwdin's projections in the DFT code, Ir's d orbitals hold 8.10 electrons, and dxy + dx²−y² − (dxz + dyz)/2 − dz² is +0.02, with z along the axis of Vzz. These counts move charge from anions to cations, so they compare only between sites with like neighbours, and to about 0.03 electron. A positive imbalance makes Vzz more positive, but uneven p orbitals, which aren't counted, often outweigh it.", "The isomer shift is against Ir metal, from the density at the nucleus by a straight line that is fitted to the measured shifts of 7 sites. So few sites make the known error itself unsure, and five of them are complex ions, which we calculated in salts of our own choice."]}, "run_times": {"this_property": ["r²SCAN single point with electric field gradients (12 atoms, 480 k-points): 3.9 min on 4 vCPUs (Intel Xeon).", "r²SCAN single point with electric field gradients on a coarser k-mesh as a check (12 atoms, 200 k-points): 70 s on 4 vCPUs (Intel Xeon).", "r²SCAN single point (12 atoms, 200 k-points): 28 s on 16 vCPUs (AMD EPYC).", "Together these used 28 vCPU-minutes."]}}